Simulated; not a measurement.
{"material": "amorphous Hf₀.₆Si₀.₄O₁.₂₂N₀.₅₂ on monolayer WSe₂", "family": "amorphous insulators on monolayer channels", "design": {"channel": "WSe2", "host": "Hf", "guest": "Si", "share": 0.4, "nitrogen": 0.3}, "what": "one cell of amorphous Hf₀.₆Si₀.₄O₁.₂₂N₀.₅₂", "formula": "Hf24N20O50Si16", "method": "Quenched from the melt with the learned potential PET-MAD, which also gave the vibrations, and relaxed with its cell in r²SCAN (our DFT code). The gap with vibrations is from one snapshot, so its difference from the gap at rest is noisy. A gap is at Γ. It passes over one filled level for every 20 anions, and up to as many empty ones that are spread over fewer than ten atoms. The optical permittivity is from r²SCAN in VASP.", "check_against_measurements": {"summary": "This method failed its check, against 20 barriers for holes by photoemission on MoS₂ and WS₂ of one or more layers. A change of insulator was 1.31 eV off (root mean square), where 0.5 was allowed and predicting no change gives 1.28. The values were 1.0 eV off, and the worst, one each of TiO₂ and ZnO, 2.5 eV. Three changes of channel on silica were 0.95 eV off, against 0.57. Six conduction edges by internal photoemission were from 0.4 eV too low to 1.4 eV too high. These figures are from before hydrogen was tethered to the anions in the melt. The channel's gap, which the barrier for electrons subtracts, is unchecked, as are the density, the permittivity and the bonds.", "properties": {}}, "caveats": ["By our own rule, a cell is partly crystallised if its cations' strongest Bragg peak is over half a perfect crystal's. Glassy ones have 0.15 to 0.4 of it, and some lie between.", "The hybrid's gaps of these glasses can miss those of real films by about 2 eV either way. Silica's is 9.9 eV against a measured 8.9 (Afanas'ev and Stesmans, 2000)."], "quench_ps": 14.1, "partly_crystallised": false, "density_g_cm3": 6.967, "optical_permittivity_zz": 4.135, "gap_ev": {"r2scan": 3.844, "hse06": 4.781, "dielectric_dependent_pbe0": 5.47, "dielectric_dependent_pbe0_with_vibrations": 5.429}, "cations": {"Hf": {"anions_around": 6.333, "median_bond_angstrom": 2.124}, "Si": {"anions_around": 4.0, "median_bond_angstrom": 1.665}}, "largest_force_left_ev_angstrom": 0.035, "structure_from_learned_potential": {"lattice_angstrom": [[11.231, 0.0, 0.0], [0.0, 11.231, 0.0], [0.0, 0.0, 11.231]], "sites_fractional": [["Si", 0.9208, 0.8848, 0.3772], ["O", 0.8146, 0.0597, 0.8655], ["O", 0.2882, 0.7143, 0.6084], ["Si", 0.4679, 0.3812, 0.8847], ["Hf", 0.6473, 0.9498, 0.4793], ["Si", 0.1143, 0.9605, 0.4658], ["O", 0.6298, 0.8627, 0.6564], ["Hf", 0.0211, 0.8089, 0.1213], ["Hf", 0.2042, 0.7302, 0.362], ["O", 0.4887, 0.4282, 0.5198], ["Hf", 0.9071, 0.7367, 0.5952], ["O", 0.1064, 0.1662, 0.0053], ["O", 0.819, 0.88, 0.4792], ["Hf", 0.9424, 0.061, 0.9827], ["Hf", 0.4591, 0.0261, 0.1208], ["Hf", 0.4882, 0.2247, 0.4499], ["O", 0.4208, 0.7024, 0.0509], ["O", 0.2753, 0.4484, 0.5796], ["Hf", 0.6514, 0.1498, 0.9099], ["O", 0.66, 0.7493, 0.1964], ["O", 0.2644, 0.7899, 0.8778], ["O", 0.8284, 0.1128, 0.5926], ["N", 0.4521, 0.4725, 0.2025], ["Si", 0.9527, 0.1299, 0.2772], ["O", 0.2119, 0.4299, 0.2474], ["O", 0.709, 0.8019, 0.8754], ["Hf", 0.1626, 0.5943, 0.6344], ["N", 0.8546, 0.2293, 0.3304], ["O", 0.7195, 0.2814, 0.0256], ["N", 0.4997, 0.7598, 0.8222], ["O", 0.3708, 0.9316, 0.6843], ["O", 0.7008, 0.2956, 0.5207], ["N", 0.4953, 0.8514, 0.4629], ["O", 0.6907, 0.4693, 0.1509], ["Si", 0.3964, 0.7895, 0.938], ["Si", 0.7031, 0.4271, 0.011], ["O", 0.1762, 0.5365, 0.8063], ["O", 0.0298, 0.9395, 0.8567], ["N", 0.0999, 0.4614, 0.0071], ["O", 0.8479, 0.6586, 0.7723], ["Hf", 0.9758, 0.536, 0.8967], ["O", 0.6156, 0.3143, 0.3165], ["O", 0.0312, 0.8125, 0.4559], ["N", 0.1382, 0.6999, 0.1978], ["Si", 0.1554, 0.1046, 0.1303], ["Hf", 0.6594, 0.611, 0.801], ["O", 0.9218, 0.3373, 0.552], ["O", 0.4142, 0.9276, 0.985], ["Si", 0.5896, 0.445, 0.2562], ["N", 0.3566, 0.2989, 0.3606], ["Hf", 0.6543, 0.5184, 0.5121], ["N", 0.2434, 0.9129, 0.404], ["O", 0.8732, 0.8912, 0.0271], ["Hf", 0.3632, 0.3112, 0.1884], ["N", 0.6095, 0.57, 0.3403], ["O", 0.9198, 0.556, 0.213], ["Si", 0.7092, 0.1869, 0.6209], ["N", 0.0007, 0.0128, 0.3695], ["O", 0.2001, 0.3097, 0.8375], ["N", 0.8873, 0.8097, 0.2534], ["O", 0.8706, 0.8807, 0.6972], ["N", 0.4827, 0.2299, 0.8854], ["N", 0.0988, 0.9949, 0.6084], ["Hf", 0.4821, 0.6679, 0.2156], ["N", 0.6838, 0.0173, 0.3092], ["N", 0.6385, 0.0353, 0.066], ["O", 0.76, 0.4844, 0.6628], ["O", 0.4288, 0.4374, 0.7548], ["O", 0.5782, 0.6256, 0.6411], ["Hf", 0.7005, 0.1737, 0.2088], ["Hf", 0.7834, 0.6333, 0.2941], ["Hf", 0.9495, 0.045, 0.6986], ["Si", 0.9014, 0.4466, 0.6454], ["N", 0.5932, 0.4695, 0.9136], ["O", 0.0696, 0.7458, 0.6951], ["Hf", 0.41, 0.107, 0.7548], ["Si", 0.1502, 0.1783, 0.8601], ["O", 0.7989, 0.4586, 0.402], ["Hf", 0.3149, 0.4803, 0.3915], ["O", 0.7844, 0.6628, 0.4774], ["Hf", 0.8914, 0.8137, 0.8623], ["O", 0.5075, 0.201, 0.1632], ["O", 0.1025, 0.9702, 0.1106], ["O", 0.9591, 0.4156, 0.771], ["Hf", 0.4535, 0.7763, 0.6246], ["Si", 0.8287, 0.3235, 0.4395], ["O", 0.3465, 0.4227, 0.967], ["Hf", 0.1992, 0.8998, 0.7516], ["O", 0.6944, 0.2331, 0.752], ["N", 0.4039, 0.2314, 0.6189], ["O", 0.0123, 0.168, 0.815], ["O", 0.9784, 0.5616, 0.5951], ["O", 0.4251, 0.893, 0.2379], ["O", 0.1572, 0.5781, 0.4428], ["O", 0.0867, 0.1773, 0.2337], ["Si", 0.2117, 0.4361, 0.9077], ["O", 0.2954, 0.1275, 0.1371], ["O", 0.6027, 0.0999, 0.5694], ["O", 0.8143, 0.5048, 0.9609], ["Hf", 0.0869, 0.5273, 0.1751], ["Si", 0.6038, 0.8708, 0.7994], ["Hf", 0.7377, 0.9141, 0.1656], ["N", 0.3619, 0.6557, 0.3469], ["N", 0.8721, 0.0884, 0.1518], ["O", 0.9931, 0.7048, 0.9711], ["Si", 0.3948, 0.9296, 0.3792], ["O", 0.4398, 0.0666, 0.3906], ["N", 0.2433, 0.0725, 0.8189], ["O", 0.5681, 0.0102, 0.8182], ["Si", 0.395, 0.3795, 0.628]]}, "structure_after_r2scan": {"lattice_angstrom": [[11.157, 0.089, 0.46], [0.089, 11.018, 0.421], [0.46, 0.421, 11.307]], "sites_fractional": [["Si", 0.9162, 0.9084, 0.3693], ["O", 0.8245, 0.0525, 0.842], ["O", 0.265, 0.7261, 0.6435], ["Si", 0.4679, 0.3502, 0.9021], ["Hf", 0.6255, 0.9503, 0.4637], ["Si", 0.1115, 0.9604, 0.4556], ["O", 0.6419, 0.8428, 0.6487], ["Hf", 0.0217, 0.8029, 0.1227], ["Hf", 0.184, 0.7231, 0.3564], ["O", 0.4909, 0.4112, 0.5238], ["Hf", 0.8215, 0.7559, 0.601], ["O", 0.0876, 0.1345, 0.0023], ["O", 0.8059, 0.9041, 0.4733], ["Hf", 0.9033, 0.116, 0.9882], ["Hf", 0.4622, 0.0467, 0.0831], ["Hf", 0.4668, 0.2142, 0.4641], ["O", 0.4209, 0.6998, 0.0611], ["O", 0.2796, 0.4528, 0.6066], ["Hf", 0.6629, 0.1403, 0.8689], ["O", 0.6545, 0.7416, 0.1873], ["O", 0.2682, 0.7837, 0.8939], ["O", 0.8604, 0.1386, 0.5805], ["N", 0.4574, 0.4528, 0.2097], ["Si", 0.976, 0.1739, 0.2747], ["O", 0.211, 0.4393, 0.2612], ["O", 0.7024, 0.8511, 0.906], ["Hf", 0.1437, 0.5916, 0.6627], ["N", 0.9594, 0.3167, 0.3239], ["O", 0.7757, 0.2613, 0.9544], ["N", 0.5115, 0.7431, 0.8272], ["O", 0.382, 0.9239, 0.6899], ["O", 0.7468, 0.3259, 0.4953], ["N", 0.4838, 0.828, 0.4589], ["O", 0.6926, 0.3743, 0.1373], ["Si", 0.401, 0.7843, 0.9412], ["Si", 0.7235, 0.3963, 0.9908], ["O", 0.1936, 0.5287, 0.8316], ["O", 0.033, 0.9382, 0.8387], ["N", 0.0929, 0.4464, 0.0304], ["O", 0.7765, 0.6866, 0.7746], ["Hf", 0.9953, 0.5584, 0.9113], ["O", 0.6068, 0.2813, 0.333], ["O", 0.0247, 0.828, 0.4417], ["N", 0.1017, 0.6698, 0.217], ["Si", 0.1618, 0.0857, 0.1188], ["Hf", 0.6304, 0.5803, 0.7932], ["O", 0.9534, 0.3783, 0.5636], ["O", 0.4292, 0.9273, 0.9627], ["Si", 0.5949, 0.4109, 0.2521], ["N", 0.3341, 0.2857, 0.3782], ["Hf", 0.6548, 0.5123, 0.5063], ["N", 0.2412, 0.9065, 0.3865], ["O", 0.8854, 0.9309, 0.0332], ["Hf", 0.3397, 0.3051, 0.2023], ["N", 0.63, 0.5344, 0.322], ["O", 0.8883, 0.5618, 0.1784], ["Si", 0.7305, 0.2005, 0.5866], ["N", 0.9976, 0.0389, 0.3665], ["O", 0.2088, 0.2957, 0.8606], ["N", 0.879, 0.8276, 0.2548], ["O", 0.8822, 0.8896, 0.6877], ["N", 0.4804, 0.1955, 0.9043], ["N", 0.1136, 0.9856, 0.5994], ["Hf", 0.4841, 0.6401, 0.2134], ["N", 0.6813, 0.0029, 0.2938], ["N", 0.6564, 0.0581, 0.0557], ["O", 0.757, 0.4895, 0.6656], ["O", 0.4406, 0.4171, 0.7701], ["O", 0.5526, 0.6028, 0.6371], ["Hf", 0.6833, 0.1654, 0.1992], ["Hf", 0.784, 0.6458, 0.2897], ["Hf", 0.9674, 0.0551, 0.6921], ["Si", 0.905, 0.4845, 0.6482], ["N", 0.5953, 0.4322, 0.9221], ["O", 0.0483, 0.7052, 0.7778], ["Hf", 0.4061, 0.0851, 0.7698], ["Si", 0.1448, 0.1666, 0.8602], ["O", 0.8443, 0.5118, 0.4141], ["Hf", 0.3027, 0.4732, 0.4076], ["O", 0.7257, 0.6861, 0.471], ["Hf", 0.8829, 0.8358, 0.8651], ["O", 0.4934, 0.2017, 0.1686], ["O", 0.1309, 0.9439, 0.1372], ["O", 0.9885, 0.4679, 0.7584], ["Hf", 0.4431, 0.764, 0.6292], ["Si", 0.8866, 0.3717, 0.4404], ["O", 0.3456, 0.3964, 0.9891], ["Hf", 0.1936, 0.8828, 0.7566], ["O", 0.6815, 0.2414, 0.7137], ["N", 0.3974, 0.2213, 0.6407], ["O", 0.0132, 0.1834, 0.809], ["O", 0.9497, 0.62, 0.5939], ["O", 0.4368, 0.9272, 0.2266], ["O", 0.1542, 0.5791, 0.4741], ["O", 0.1168, 0.1829, 0.2136], ["Si", 0.2124, 0.4185, 0.932], ["O", 0.2975, 0.1324, 0.0977], ["O", 0.6316, 0.1173, 0.5327], ["O", 0.8206, 0.4989, 0.9475], ["Hf", 0.0496, 0.4826, 0.2034], ["Si", 0.6145, 0.8601, 0.7976], ["Hf", 0.7297, 0.9041, 0.1506], ["N", 0.3511, 0.6477, 0.3402], ["N", 0.8767, 0.1517, 0.1676], ["O", 0.9557, 0.7154, 0.99], ["Si", 0.3933, 0.9212, 0.371], ["O", 0.4492, 0.047, 0.4182], ["N", 0.2341, 0.0549, 0.8205], ["O", 0.5823, 0.0066, 0.7852], ["Si", 0.3964, 0.3726, 0.6465]]}, "run_times": ["r²SCAN and HSE06 on the channel in our DFT code, 2 runs (3 to 12 atoms): 24 to 45 s each on 16 vCPUs (AMD EPYC, Intel Xeon).", "melt, quench and vibrations of the glass with PET-MAD, 6 runs (110 atoms): 1,594 to 2,235 s each on 4 vCPUs (AMD EPYC).", "r²SCAN relaxation of the glass in our DFT code, 6 runs (110 atoms): 132 to 493 s each on 16 vCPUs (AMD EPYC, Intel Xeon).", "levels of the glass in our DFT code, once with HSE06 and twice with dielectric-dependent PBE0, 6 runs (110 atoms): 408 to 631 s each on 16 vCPUs (AMD EPYC, Intel Xeon).", "melt and quench of the film with PET-MAD, 16 runs (143 atoms): 850 to 3,036 s each on 4 vCPUs (AMD EPYC, Intel Xeon).", "relaxation of the sheet on the film with PET-MAD and D3, 16 runs (179 atoms): 401 to 699 s each on 4 vCPUs (AMD EPYC).", "r²SCAN+rVV10 relaxation of the stack in our DFT code, 16 runs (179 atoms): 106 to 358 s each on 16 vCPUs (AMD EPYC, Intel Xeon)."]}